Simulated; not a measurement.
{"title": "A matched pair for the selective deposition of GeSn: SnCl₄, with no inhibitor, on bare Si and on HfO₂", "precursor": "SnCl₄ [tin tetrachloride]", "series": ["Selective deposition: each precursor, with no inhibitor, on two surfaces. The first is bare Si(100), with buckled dimers (p(2×2)), and the second is amorphous HfO₂ with 6.7 OH per nm²", "Selective deposition: SnCl₄ [tin tetrachloride], with no inhibitor, on two surfaces. The first is bare Si(100), with buckled dimers (p(2×2)), and the second is each member in turn"], "method": "Plane-wave PAW DFT, on periodic slabs. Learned potentials quenched any glass and proposed the poses and paths, and r²SCAN+rVV10 refined the lowest, so it gives the structures, bond lengths and charges. The other functionals' energies are single points on those structures, with hybrids only where the slab has a gap. A lower pose or path may exist, and only a few sorts of first reaction were searched.", "known_errors": "Such calculations failed our test of whether they predict a measured selectivity. A kinetic rule, which we fixed beforehand, turned their energies into a call of growth on one surface, on the other, or with no selectivity. It was right for 22 of 50 published cases (44%), where always saying “no selectivity” is right for 25. Of the 25 selective cases it got 6 and had 3 backwards, and it called 9 of the other 25 selective. Where all the functionals agreed it was right for 19 of 38. On 24 further cases it got 11, as does that same guess. This tests the slabs, the energies and that rule together, and says nothing of any one energy's accuracy. The simpler comparisons of rates that are given here weren't tested themselves, and neither they nor the methods' agreement should be read as a forecast of whether or where a film grows. Each surface is one small, ideal patch, which is taken to stay as it is. A rate is that of the most reactive site that was found, however scarce, so a face with few such sites can seem as reactive as one with many. Steps, grain boundaries, dirt, later reactions, the precursor's decomposition in the gas and the growth of nuclei are left out, so a ratio of first steps' rates isn't a film's selectivity. This method's transition states missed our check against measurements: r²SCAN+rVV10 put 18 of 19, mostly of small molecules on silicon and metals, lower against the gas than experiments do, and was off by 0.38 eV on average (76% of their mean size, or 3.7 decades in a rate at 250 °C), and rev-vdW-DF2 by 0.30 eV (59%). A second check judged r²SCAN+rVV10's mean errors by pass marks that we fixed beforehand. Its measurements are mostly of small molecules, and its desorptions mostly of weakly bound ones, near 200 K. The 55 free-energy barriers to desorption from metals were 22% off, mostly too high, which passes, but is no better than guessing one value for all (rev-vdW-DF2 was 30% off, mostly too low, and misses). Without Au and Ag r²SCAN+rVV10's error is 32%, which would miss. The 31 on bare oxides and graphite were 18% off, which passes (rev-vdW-DF2 was 29% off, and misses). The 20 prefactors of desorption were 1.5 decades off, mostly too high, which only just passes, but is no better than guessing one value for all. The 16 free-energy barriers to a first reaction on metals were 26% off, mostly too low, which misses (rev-vdW-DF2 was 26% off, mostly too low, and misses). The 14 free-energy barriers to a layer's decomposition on metals were 51% off, mostly too high, which misses, and is no better than guessing one value for all (rev-vdW-DF2 was 50% off, and misses). The worst was four times too high, in a perfect layer that left its fragments no free site, and 3 more layers gave no value. The 10 chances that a precursor reacts at a collision were 4.2 decades off, too high in 8, which misses, and is no better than guessing one value for all (rev-vdW-DF2 was 4.0 decades off, too high in 8, and misses). About half of those references are our estimates from the dose that saturates a face, whereas the calculation is for its best site. The 12 chances that H₂ or CH₄ reacts at a collision with a metal were 1.6 decades off, too high in 12, which passes (rev-vdW-DF2 was 1.0 decades off, too high in 10, and passes). The 43 full layers' densities were 27% off, which misses. On metals the outcome was right for 42 of 43 molecules that react on heating, and 18 of 27 that leave whole, which misses. Another 5 of its slowest cases hadn't ended. No rate was checked for a precursor of Mo, Ru or Hf, on a native oxide, or for any precursor on a layer.", "definitions": "Energies are electronic ones, in eV, with no zero-point term. A binding energy, a top and a reaction energy count from the surface and the molecule apart, and are negative where they lie lower. A reaction's top is its highest saddle, or what stands in for one, and its products may lie higher still. Its barrier is that top above the whole molecule's bound state, as it's given. No barrier was searched between that state and the gas or a path's start, so the desorption barrier is taken as the binding's size. A reaction's values are those of the site where its path was followed, and its product may lie lower at another. A table of the fastest reaction's rates takes each method's own fastest at each temperature. A star marks what is bound to the surface, and ·H a molecule or ligand that has taken up a hydrogen.", "rates": {"about": "Rates are by transition-state theory, from each named method's energies on r²SCAN+rVV10's structures, with a value for each temperature. The spread is the range of the methods' logarithms. rev-vdW-DF2 and optB88-vdW are close kin, so their agreement shows little. Gases are ideal, with their translation, rigid rotation, symmetry number and spin. Calculated vibrations are r²SCAN+rVV10's harmonic ones, of the whole molecule and of the surface's light atoms that it engages. A small imaginary one counts as real, and any under 50 cm⁻¹ is raised to that. Every site is taken to cover 0.2 nm², to match the calculated one, to ignore its neighbours and to trap each molecule that strikes it while it's empty. Desorption follows from that by detailed balance. “At once” marks a constant over kT/h, about 10¹³ s⁻¹, where this theory fails and no spread is given. A reaction's rate is how fast an unreacted site is converted for good, if that were its only reaction. A product can fall back until its by-product leaves, or until a further step uses it up, which is assumed to take a second. Only the time that a site spends unreacted is counted, so a rate can exceed that step's. A reaction with no barrier, whose product lies below the bound molecule, is taken straight from the gas, with no wait as that molecule, so its rate is an upper limit. The rate includes the wait for a molecule, so it can't exceed the collisions, and methods that all reach that limit may still differ on the barrier. Tunnelling, other conformers and a weakly bound molecule's free gliding are left out, so the spread isn't the whole error. These are single steps on an ideal face, and not rates of growth.", "celsius": [250, 400, 550], "pressures_Pa": {"precursor": 10}}, "surfaces": {"bare Si": {"is": "bare Si(100), with buckled dimers (p(2×2))", "note": "The p(2×2) buckling stands in for the real face's closely related c(4×2).", "slab's_band_edges_from_the_vacuum_eV": {"r²SCAN+rVV10": {"highest_filled": -5.35, "lowest_empty": -4.9}, "HSE06-D3(BJ)": {"highest_filled": -5.51, "lowest_empty": -4.7}}}, "HfO₂": {"is": "amorphous HfO₂ with 6.7 OH per nm²", "note": "This is one patch of 1.2 nm² of one glass, whose sites differ from each other and from other patches'.", "slab's_band_edges_from_the_vacuum_eV": {"r²SCAN+rVV10": {"highest_filled": -5.69, "lowest_empty": -1.4}, "HSE06-D3(BJ)": {"highest_filled": -6.39, "lowest_empty": -1.07}}}}, "precursor_on_the_clean_surfaces": {"bare Si": {"cell": "1.18 nm², 72 atoms before the gas, 2×2 k-points and 510 eV", "doubts": ["Some of these results are doubtful; see the notes after them."], "whole_molecule": {"held_by": "1 bond between its Cl and the face's Si", "shortest_distances_Å": {"its Cl to the face's Si": 2.45}, "its_most_stretched_bond": "Sn–Cl, by 6%", "binding_energy_eV": {"r²SCAN+rVV10": -0.48, "rev-vdW-DF2": -0.58, "optB88-vdW": -0.73, "HSE06-D3(BJ)": -0.62, "spread": "0.25 eV (52%)"}, "vibrations": "calculated", "desorption": {"log10_prefactor_per_second_at_400_C": 15.3, "log10_rate_constant_per_second": {"r²SCAN+rVV10": [12.1, 12.8, "at once"], "rev-vdW-DF2": [11.0, 12.0, 12.6], "optB88-vdW": [9.6, 10.9, 11.7], "HSE06-D3(BJ)": [10.6, 11.7, 12.3], "spread": [2.5, 1.9, null]}}}, "fastest_reaction_by_r²SCAN+rVV10_at_400_C": {"equation": "SnCl₄ → SnCl₃* + Cl*", "doubts": ["Some of these results are doubtful; see the notes after them."], "sort": "scission of its Sn–Cl bond", "reaction_energy_eV": {"r²SCAN+rVV10": -3.25, "rev-vdW-DF2": -3.23, "optB88-vdW": -3.43, "HSE06-D3(BJ)": -3.45, "spread": "0.22 eV (7%)"}, "vibrations": "calculated", "notes_on_the_results": {"doubts": ["No barrier was found on the path to its product, so its rate is an upper limit."]}}, "log10_rate_of_the_fastest_reaction_per_site_per_second": {"r²SCAN+rVV10": [4.2, 4.1, 4.1], "rev-vdW-DF2": [4.2, 4.1, 4.1], "optB88-vdW": [4.2, 4.1, 4.1], "HSE06-D3(BJ)": [4.2, 4.1, 4.1], "spread": [0.0, 0.0, 0.0]}, "notes_on_the_results": {"doubts": ["The search for poses also met a reacted state (SnCl₄ → SnCl₂* + Cl* + Cl*) at about -5.5 eV in r²SCAN+rVV10, below the bound molecule and every product on the surface that is given. No path to it is given, so the molecule may be held more firmly than these values and rates suggest."]}}, "HfO₂": {"cell": "1.19 nm², 105 atoms before the gas, 1×1 k-points and 540 eV", "whole_molecule": {"held_by": "2 bonds between its Sn and the face's O, 1 bond between its Cl and the face's Hf and 2 hydrogen bonds between its Cl and the face's H", "shortest_distances_Å": {"its Sn to the face's O": 2.11, "its Cl to the face's Hf": 2.77, "its Cl to the face's H": 2.21}, "its_most_stretched_bond": "Sn–Cl, by 8%", "bader_charge_of_the_bound_molecule_e": -0.17, "binding_energy_eV": {"r²SCAN+rVV10": -2.24, "rev-vdW-DF2": -1.75, "optB88-vdW": -1.96, "HSE06-D3(BJ)": -2.29, "ωB97M-V": -2.18, "spread": "0.54 eV (24%)"}, "vibrations": "calculated", "desorption": {"log10_prefactor_per_second_at_400_C": 17.6, "log10_rate_constant_per_second": {"r²SCAN+rVV10": [-2.5, 2.0, 4.9], "rev-vdW-DF2": [2.2, 5.7, 7.8], "optB88-vdW": [0.2, 4.1, 6.6], "HSE06-D3(BJ)": [-2.9, 1.7, 4.6], "ωB97M-V": [-1.9, 2.4, 5.2], "spread": [5.1, 4.0, 3.2]}}}, "fastest_reaction_by_r²SCAN+rVV10_at_400_C": {"equation": "O–H* + SnCl₄ → O–SnCl₃* + HCl", "doubts": ["Some of these results are doubtful; see the notes after them."], "sort": "exchange of its Cl with the face's O–H", "lengths_at_its_top_Å": {"O–H, parting": 3.06, "H–Cl, forming": 1.29, "Sn–O, forming": 1.94}, "barrier_eV": {"r²SCAN+rVV10": 1.5, "rev-vdW-DF2": 1.35, "optB88-vdW": 1.36, "HSE06-D3(BJ)": 1.55, "ωB97M-V": 1.55, "spread": "0.20 eV (13%)"}, "top_eV": {"r²SCAN+rVV10": -0.74, "rev-vdW-DF2": -0.4, "optB88-vdW": -0.6, "HSE06-D3(BJ)": -0.73, "ωB97M-V": -0.64, "spread": "0.34 eV (46%)"}, "reaction_energy_with_the_by_product_in_the_gas_eV": {"r²SCAN+rVV10": -0.59, "rev-vdW-DF2": -0.29, "optB88-vdW": -0.43, "HSE06-D3(BJ)": -0.63, "ωB97M-V": -0.56, "spread": "0.34 eV (58%)"}, "desorption_barrier_of_the_by_product_eV": {"r²SCAN+rVV10": 0.15, "rev-vdW-DF2": 0.12, "optB88-vdW": 0.18, "HSE06-D3(BJ)": 0.11, "ωB97M-V": 0.07, "spread": "0.11 eV (73%)"}, "vibrations": "calculated", "log10_prefactor_per_second_at_400_C": 13.8, "notes_on_the_results": {"doubts": ["Its saddle is very loose, or another motion's.", "A path with a saddle 0.69 eV lower was passed over, for its poorer product or its other stages."]}}, "log10_rate_of_the_fastest_reaction_per_site_per_second": {"r²SCAN+rVV10": [0.0, 3.0, 3.8], "rev-vdW-DF2": [1.4, 2.5, 2.1], "optB88-vdW": [1.3, 3.6, 3.3], "HSE06-D3(BJ)": [-0.6, 2.6, 3.7], "ωB97M-V": [-0.5, 2.7, 3.4], "spread": [2.0, 1.1, 1.7]}, "other_reactions": [{"equation": "SnCl₄ → SnCl₃* + Cl*", "r²SCAN+rVV10": {"top_eV": -1.36, "reaction_energy_eV": -1.82}, "notes_on_the_results": {"doubts": ["At 400 °C its product mostly falls back."]}}]}}, "comparison": {"about": "These are calculated steps on ideal slabs, and no forecast of whether or where a film grows, even where the methods agree. A rule that we built on such steps called 22 of 50 published cases of selective deposition rightly (44%), where always saying “no selectivity” gets 25. What follows comes from the same states as the rates above. The precursor's uptake is how often an empty site gains it for at least a second. Where the bound molecule stays that long, every collision is assumed to count, less any that a calculated saddle before that state turns back. Otherwise it's the collisions times the chance of its likeliest reaction that leaves its central atom there. It has a range where a product can fall back or carry that atom off, or where the whole molecule, if it ignored its neighbours, would fill most sites but leaves within a second, as the further step that uses that state up takes a second or no time. Where r²SCAN+rVV10 has a by-product leave within that second, its calculated exit is the further step, and gives no range.", "log10_of_the_precursor's_uptake_on_bare Si_over_that_on_HfO₂": {"r²SCAN+rVV10": [0.0, 0.0, 0.2], "rev-vdW-DF2": [0.9, "0.2 to 1.6", "0.9 to 2.0"], "optB88-vdW": [0.0, 0.3, 0.8], "HSE06-D3(BJ)": [0.0, 0.0, 0.3], "spread": [0.9, 1.6, 1.8]}, "at_400_C": "By r²SCAN+rVV10, on bare Si the precursor is taken up by reacting (SnCl₄ → SnCl₃* + Cl*), at about 10^4 s⁻¹. On bare Si DFT didn't search for a barrier on the way to that path's start, so the rate may be too high. On HfO₂ the precursor is taken up by reacting (O–H* + SnCl₄ → O–SnCl₃* + HCl), at about 10^4 s⁻¹. On HfO₂ that uptake is an empty site's, but most sites hold the whole molecule, and so react at about 10^3 s⁻¹. Its calculated uptake is within tenfold on the two by r²SCAN+rVV10, optB88-vdW and HSE06-D3(BJ), but left undecided between the two by rev-vdW-DF2. It's over 1 s⁻¹ on both by all 4 methods."}, "run_times": {"about": "Measured hours of all the calculations that this pair draws on, most of which other records share. A card is a GPU.", "programs": ["dft", "dft", "PET-MAD-S 1.6.0", "simple-dftd3 1.7"], "r²SCAN+rVV10": {"core_hours": 166.74}, "rev-vdW-DF2": {"core_hours": 8.47}, "optB88-vdW": {"core_hours": 8.74}, "HSE06-D3(BJ)": {"core_hours": 56.61, "card_hours": 0.01}, "ωB97M-V": {"core_hours": 109.61, "card_hours": 0.01}, "searches, and other runs": {"core_hours": 81.13, "card_hours": 0.09}}}